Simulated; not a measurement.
{"formula": "Al2GeTe", "space_group": "I-42d", "property": "Seebeck coefficient against doping and temperature", "of": {"carriers": "electrons"}, "method": {"name": "Boltzmann equation at a constant relaxation time, on r²SCAN's bands with spin–orbit coupling and without rVV10", "program": "The DFT code and BoltzTraP2 26.3.1", "known_error": "In our only tests with gaps over 1 eV in r²SCAN, on three oxides and TiCoSb, whose gaps reach 2.2 eV, it fell short of all 14 measured coefficients, typically by a third."}, "notes": ["Each mass is that of one parabolic band with as many electrons and the same conductivity or Seebeck coefficient.", "The values without an axis are for grains of all orientations side by side.", "While one sign of carrier conducts, the coefficient depends on how the relaxation time changes with energy, and not on its length. The second set of values has scattering in proportion to the density of states, which in doped crystals missed measurements by more, nearly always falling short, and sometimes had the wrong sign.", "Doping only moves the Fermi level in the static crystal's bands, which is crude at 10²¹ per cm³. Phonon drag and polarons are left out, and whether the crystal can be so doped or so heated isn't calculated.", "The remaining notes are on the crystal's structure and ground state.", "The gap in r²SCAN+rVV10 is typically 20 to 30% too narrow, by our tests.", "With spin–orbit coupling a gap in r²SCAN+rVV10 is usually too narrow, so it needn't be nearer the real one than the gap without."], "caution": "Some of these results are doubtful; see the notes after them.", "structure": {"cell": {"a": 5.963, "c": 11.924}, "sites": [["Al", "8d", 0.207, 0.25, 0.125], ["Ge", "4a", 0, 0, 0], ["Te", "4b", 0, 0, 0.5]], "relaxed_in": "r²SCAN+rVV10", "starting_structure": "a calculated one from the Alexandria database"}, "values": {"net_doping_per_cm3": [1e+18, 1e+19, 1e+20, 1e+21], "seebeck_coefficient_microvolt_per_K": {"300 K": [-480, -286, -118, -34], "600 K": [-578, -381, -195, -69], "900 K": [-636, -442, -251, -106]}, "seebeck_coefficient_with_scattering_by_density_of_states_microvolt_per_K": {"300 K": [-420, -229, -75, -18], "600 K": [-516, -320, -140, -35], "900 K": [-571, -377, -188, -53]}, "seebeck_coefficient_by_axis_microvolt_per_K": {"a": {"300 K": [-477, -283, -118, -34], "600 K": [-579, -382, -197, -70], "900 K": [-638, -443, -253, -106]}, "c": {"300 K": [-494, -297, -117, -32], "600 K": [-577, -379, -189, -67], "900 K": [-629, -435, -244, -104]}}, "conductivity_over_relaxation_time_1e18_per_ohm_m_s": {"300 K": [0.072, 0.72, 6.8, 52], "600 K": [0.066, 0.66, 6.3, 52], "900 K": [0.061, 0.61, 6.0, 52]}, "conductivity_over_relaxation_time_by_axis_1e18_per_ohm_m_s": {"a": {"300 K": [0.085, 0.84, 7.8, 62], "600 K": [0.076, 0.76, 7.3, 62], "900 K": [0.071, 0.71, 6.9, 62]}, "c": {"300 K": [0.048, 0.48, 4.9, 32], "600 K": [0.046, 0.45, 4.4, 32], "900 K": [0.042, 0.41, 4.0, 32]}}, "undoped_seebeck_coefficient_microvolt_per_K": {"600 K": -165, "900 K": -112}, "undoped_seebeck_coefficient_with_scattering_by_density_of_states_microvolt_per_K": {"600 K": 71, "900 K": -82}, "undoped_seebeck_coefficient_by_axis_microvolt_per_K": {"a": {"600 K": -208, "900 K": -151}, "c": {"600 K": -36, "900 K": 4}}, "undoped_conductivity_over_relaxation_time_1e18_per_ohm_m_s": {"600 K": 4.9e-05, "900 K": 0.0051}, "undoped_conductivity_over_relaxation_time_by_axis_1e18_per_ohm_m_s": {"a": {"600 K": 5.5e-05, "900 K": 0.0057}, "c": {"600 K": 3.7e-05, "900 K": 0.0038}}, "undoped_carriers_of_each_sign_per_cm3": {"600 K": 420000000000000.0, "900 K": 4.7e+16}, "fermi_level_above_the_conduction_band_bottom_eV": {"300 K": [-0.08, -0.01, 0.08, 0.33], "600 K": [-0.21, -0.09, 0.05, 0.32], "900 K": [-0.37, -0.2, 0.0, 0.3]}, "conductivity_mass_in_electron_masses": {"300 K": [0.39, 0.39, 0.41, 0.54], "600 K": [0.43, 0.43, 0.44, 0.54], "900 K": [0.46, 0.46, 0.47, 0.54]}, "seebeck_mass_in_electron_masses": {"300 K": [0.9, 0.91, 0.95, 1.1], "600 K": [0.96, 0.97, 0.99, 1.2], "900 K": [1.0, 1.0, 1.1, 1.3]}, "highest_power_factor_over_relaxation_time_1e10_W_per_m_K2_s": {"300 K": 9.5, "600 K": 27, "900 K": 58}, "doping_at_that_power_factor_per_cm3": {"300 K": 8e+19, "600 K": 3e+20, "900 K": 1e+21}, "seebeck_coefficient_at_that_power_factor_microvolt_per_K": {"300 K": -134, "600 K": -129, "900 K": -106}, "gap_of_these_bands_eV": 1.2}, "ground_state": {"method": "r²SCAN+rVV10", "program": "dft", "energy_above_hull_meV_per_atom": 0, "magnetic_order": "none"}, "notes_on_the_results": {"notes": ["The bands have a gap of 1.20 eV, against a gap of 1.35 eV without spin–orbit coupling.", "Within 0.3 eV of their bottom, the conduction bands have minima at Γ (one valley) and at the zone-boundary point k = (0, 0, 1) (one valley, shared by 2 bands, 0.01 eV higher). Here k is in the reciprocal axes of the conventional cell. Valleys with a barrier of under 15 meV between them count as one. Where two bands cross, the interpolation can make the crossing look like a valley.", "The sums count the calculated bands' states within 1.2 eV of the band edges, with BoltzTraP2's limit on the Fermi function's argument (fd._FD_XMAX) set to 60. For the second set, our script finds the mean squared velocity at each energy in bins of 0.005 meV, on up to eight randomly shifted k-meshes.", "BoltzTraP2 interpolated the bands from 212 k-points that symmetry leaves distinct, and misses further points near the edges by about 1 meV. As a check, the sums were repeated with those further points in the interpolation, with other random shifts. That changes the given tables of Seebeck coefficients and conductivities by 9% or less, with a coefficient's size taken as at least 86 μV/K and at most 500.", "The undoped values hang on the gap, and the coefficient above all on the assumption that electrons and holes have the same relaxation time. At 600 K the two sets disagree even in its sign, so the bands alone don't settle it. At 600 and 900 K they hold only for a perfect crystal, since a real one's defects can outnumber so few carriers. At 300 K so few carriers cross the gap that they aren't given.", "The highest power factor is sought among the dopings of 10¹⁷ to 10²¹ per cm³ that give the coefficient the carriers' own sign, and leave the Fermi level within 0.5 eV of the gap. At 900 K it is still rising at one of those limits."]}, "run_times": {"this_property": ["r²SCAN single point, 2 runs (8 atoms): 4 s (75 k-points) and 7 s (200 k-points) on 4 vCPUs (Intel Xeon 6975P-C).", "r²SCAN single point with band energies, 2 runs (8 atoms, 75 k-points): 8 s (bands at 23 k-points) and 28 s (bands at 49 k-points) on 4 vCPUs (Intel Xeon).", "r²SCAN+SOC single point with band energies, 3 runs (8 atoms, 75 k-points): from 23 s (bands at 3 k-points) to 90 s (bands at 120 k-points) on 4 vCPUs, summing to 2.4 min.", "r²SCAN+SOC single point with band energies (8 atoms, 75 k-points, bands at 94 k-points): 4 s on one H100 GPU.", "BoltzTraP2, band interpolation and Boltzmann transport, 2 runs (8 atoms, 20 bands): 46 s (244 irreducible k-points) and 52 s (212 irreducible k-points) on 4 vCPUs (AMD EPYC).", "BoltzTraP2, band interpolation and search for valleys (8 atoms, 20 bands, 212 irreducible k-points): 9 s on 4 vCPUs (Intel Xeon).", "Together these used 20 vCPU-minutes and 4 s of an H100."]}}